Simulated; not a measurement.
{"material": "amorphous SiO₂/largely crystalline HfO₂ with an oxide layer of 75% Be and 25% Ge", "family": "dipole layers between amorphous silica and largely crystalline hafnia", "design": {"dopant": "Be", "codopant": "Ge", "share": 25}, "added_cations_1e14_per_cm2": {"Be": 5.44, "Ge": 1.81}, "method": "Learned potentials made this structure. NEP89 quenched the two films, and PET-MAD relaxed them, and then, with every mass set to 25 u, melted the middle of the stack at 5000 K, held it at 3200 K for 4.5 ps, cooled it to 1400 K in 9 ps and then to 100 K, and relaxed it. r²SCAN at 500 eV (PAW, Γ point, dipole correction) then relaxed it for up to 12 steps, towards 0.12 eV/Å. Atoms tagged 0 stayed where the potentials put them, and those tagged 2 moved as one body. The undoped stacks' and crystalline oxides' values were calculated beforehand in the DFT code, with the same PAW files. A threshold shift is the vacuum step of a blank, which is the same stack with a layer of HfO₂, less this stack's.", "check_against_measurements": "This method missed its check: for six elements, differences between mean shifts were 0.32 V off, where 0.25 was allowed and predicting no change gives 0.44. That supports a large change's direction, and not its size. The other quantities are unchecked. No measured shift was compared for Be. No measured shift was compared for Ge.", "limits": "There is no silicon channel, gate metal or fixed charge, and the layer was put at the interface by hand. The potentials have no explicit long-range electrostatics. PET-MAD's energies favour large dipoles more than r²SCAN's do, so it probably exaggerates differences between layers. The slab's free faces can set its gap. The melt's height is fixed by an assumed volume for each oxide, which the added thickness mostly repeats.", "note": "This is one small glass. Its step scatters from glass to glass by 0.6 to 1.2 V, depending on the layer, so only the mean of many is a prediction. A state's shares are as the DFT code divides it among the atoms, and another division would give other shares.", "zero_of_the_shifts": "The blank only adds HfO₂ to HfO₂, which should shift nothing, yet its vacuum step lies 0.26 ± 0.05 V from that of the stack with no layer, for an unknown cause. So the zero of these shifts is unsure by about that much, and those from the blank were mostly more negative than the measured ones.", "threshold_shift_of_all_cells_V": {"mean": 0.095, "standard_error": 0.079, "cells": 124, "mean_from_the_stack_with_no_layer": 0.355}, "r2SCAN": {"vacuum_step_hafnia_less_silica_eV": -1.619, "slab_gap_eV": 4.337, "highest_filled_state_shares": {"O": 0.95, "Si": 0.01, "Hf": 0.02, "Be": 0.02, "Ge": 0.0}, "lowest_empty_state_shares": {"O": 0.39, "Si": 0.0, "Hf": 0.6, "Be": 0.0, "Ge": 0.0}, "threshold_shift_V": -0.38, "largest_force_left_eV_per_angstrom": 0.065, "dopants": {"Be": {"effective_coordination_number": 3.08, "oxygen_bond_angstrom": 1.569, "share_of_its_oxygens_on_Si": 0.17, "share_of_its_oxygens_on_Hf": 0.89}, "Ge": {"effective_coordination_number": 4.35, "oxygen_bond_angstrom": 1.8, "share_of_its_oxygens_on_Si": 0.0, "share_of_its_oxygens_on_Hf": 0.88}}, "Si_O_Si_bridges": 43, "oxygens_on_one_Si": 10, "O_O_bonds": 0}, "HSE06_on_that_structure": {"vacuum_step_hafnia_less_silica_eV": -1.706, "slab_gap_eV": 5.472}, "structure_from_the_learned_potentials": {"cell_angstrom": [10.5, 10.5, 28.0], "elements": "O O O O Si O O Si O O O Si O O Si O O Si O O O O O O O O O O Si O Si O Si O O Si O Si O O O O Si O Si O O Si O O Si Si Si O O Si O O O O O Si Si O Si Si O Si Si Si O O O O O O O O O O O Hf Hf O Hf Hf O O O O O O O O O O O O O Hf O Hf O Hf O O O Hf O O O O Hf O O O O O Hf O Hf O Hf Hf Hf Hf Hf Hf Hf Hf O O O Hf Hf O O Hf O O O Hf O Hf Be O Ge O O Be Be O Be O Ge O Be O O O Be O", "tags": "101111010100111100110011010010011000100010010101010101110000000101001001112111112221212111222121222222121211122211112212112111112122122222221112111111111111111111", "positions_angstrom": [[1.036, 1.888, 9.903], [8.316, 8.392, 5.444], [3.824, 4.944, 12.429], [1.164, 0.235, 11.963], [1.066, 1.845, 11.536], [8.592, 4.625, 12.393], [6.318, 6.711, 5.265], [3.224, 5.59, 16.059], [1.421, 1.264, 5.519], [5.936, 4.385, 10.933], [6.534, 1.057, 5.944], [5.37, 5.598, 5.957], [6.328, 0.06, 10.893], [3.941, 5.143, 9.69], [9.084, 7.649, 10.798], [10.138, 2.445, 12.071], [9.181, 1.003, 5.585], [1.27, 0.757, 8.816], [5.314, 1.997, 9.696], [7.555, 2.454, 11.298], [0.269, 9.429, 5.72], [5.67, 9.144, 5.752], [8.28, 7.26, 12.156], [3.459, 7.544, 9.035], [2.613, 5.385, 7.56], [6.304, 5.979, 13.214], [7.86, 4.992, 8.121], [8.038, 2.604, 7.302], [4.634, 5.344, 11.127], [3.978, 0.631, 5.72], [2.709, 4.539, 6.176], [9.307, 6.307, 9.936], [3.745, 8.236, 10.466], [3.137, 3.019, 6.473], [5.168, 0.045, 8.017], [8.206, 8.943, 8.344], [1.246, 9.804, 9.537], [0.126, 0.5, 6.103], [1.202, 4.577, 5.584], [2.591, 0.856, 7.889], [9.739, 1.173, 14.819], [9.595, 8.329, 7.765], [6.825, 8.054, 6.026], [4.811, 7.079, 11.254], [2.78, 1.459, 6.388], [4.152, 9.774, 10.21], [8.992, 4.563, 5.782], [7.968, 5.961, 13.06], [10.44, 6.802, 5.791], [2.33, 2.718, 11.918], [10.389, 5.257, 6.264], [1.177, 9.355, 11.092], [3.793, 6.082, 8.401], [10.403, 8.403, 11.327], [9.375, 3.732, 9.979], [5.977, 2.745, 11.011], [3.939, 5.173, 5.288], [8.042, 10.459, 7.778], [7.034, 8.044, 7.655], [0.086, 0.824, 7.715], [4.993, 6.322, 7.357], [9.786, 8.22, 6.15], [7.77, 4.099, 6.772], [8.219, 8.727, 9.932], [9.235, 4.966, 8.991], [5.305, 0.335, 9.647], [6.305, 4.276, 6.113], [5.329, 0.082, 6.394], [8.912, 3.313, 11.475], [7.97, 1.132, 6.667], [10.423, 5.112, 7.899], [2.448, 8.375, 11.422], [4.444, 3.488, 18.982], [6.405, 1.435, 16.334], [5.718, 7.029, 22.681], [2.126, 1.272, 18.387], [4.143, 1.766, 16.89], [6.948, 3.287, 18.642], [1.959, 0.146, 15.789], [4.776, 9.021, 16.931], [8.48, 1.777, 20.918], [1.76, 8.774, 22.307], [4.346, 0.026, 21.208], [1.77, 3.566, 19.184], [9.594, 3.527, 21.208], [5.655, 5.117, 18.583], [5.758, 5.272, 20.725], [9.711, 3.685, 19.086], [4.841, 6.945, 19.037], [10.15, 6.95, 19.13], [8.159, 7.023, 22.733], [2.908, 0.025, 22.732], [3.231, 5.276, 20.919], [8.762, 1.587, 17.16], [0.467, 7.027, 22.679], [9.663, 5.375, 17.082], [5.718, 3.525, 22.682], [0.51, 8.773, 20.722], [2.908, 3.525, 22.735], [1.759, 5.275, 22.307], [8.159, 0.024, 22.731], [7.012, 8.774, 22.308], [7.925, 3.399, 15.411], [1.76, 1.773, 22.307], [5.104, 2.206, 12.278], [0.508, 5.276, 20.721], [9.683, 10.451, 19.061], [5.846, 0.202, 12.901], [7.435, 7.622, 18.235], [3.231, 1.776, 20.918], [8.482, 8.774, 20.918], [8.479, 5.276, 20.917], [3.529, 3.249, 13.433], [4.637, 4.936, 16.748], [9.619, 8.428, 16.74], [4.518, 0.03, 19.049], [8.159, 3.527, 22.735], [5.758, 1.767, 20.725], [3.12, 10.24, 17.481], [0.507, 1.766, 20.723], [2.751, 3.159, 17.509], [5.237, 3.322, 14.734], [7.011, 1.773, 22.309], [5.916, 8.749, 18.622], [0.067, 8.768, 18.443], [0.525, 5.178, 18.606], [8.56, 3.633, 17.445], [8.318, 6.955, 16.563], [4.345, 3.526, 21.211], [6.332, 4.938, 15.221], [2.908, 7.025, 22.732], [5.759, 8.773, 20.725], [7.342, 0.756, 13.989], [9.596, 0.026, 21.206], [7.011, 5.275, 22.309], [3.231, 8.775, 20.918], [0.468, 3.527, 22.677], [4.346, 7.027, 21.208], [5.718, 0.026, 22.681], [0.467, 0.025, 22.679], [6.268, 7.042, 15.773], [5.775, 1.646, 18.356], [3.596, 7.038, 15.557], [9.596, 7.026, 21.206], [1.458, 2.07, 19.5], [7.152, 5.169, 17.138], [0.773, 1.58, 15.462], [0.902, 2.862, 16.621], [5.526, 8.796, 13.175], [4.909, 7.77, 15.952], [5.594, 7.391, 12.72], [2.2, 5.343, 17.347], [2.892, 0.713, 14.641], [4.381, 0.832, 14.363], [8.021, 1.573, 15.399], [1.953, 8.833, 18.068], [8.509, 0.507, 18.254], [2.807, 4.414, 15.035], [7.059, 0.056, 18.574], [8.339, 5.998, 14.637], [5.115, 1.841, 15.498], [2.033, 1.944, 14.251]]}, "structure_after_r2SCAN": {"cell_angstrom": [10.5, 10.5, 28.0], "elements": "O O O O Si O O Si O O O Si O O Si O O Si O O O O O O O O O O Si O Si O Si O O Si O Si O O O O Si O Si O O Si O O Si Si Si O O Si O O O O O Si Si O Si Si O Si Si Si O O O O O O O O O O O Hf Hf O Hf Hf O O O O O O O O O O O O O Hf O Hf O Hf O O O Hf O O O O Hf O O O O O Hf O Hf O Hf Hf Hf Hf Hf Hf Hf Hf O O O Hf Hf O O Hf O O O Hf O Hf Be O Ge O O Be Be O Be O Ge O Be O O O Be O", "tags": "101111010100111100110011010010011000100010010101010101110000000101001001112111112221212111222121222222121211122211112212112111112122122222221112111111111111111111", "positions_angstrom": [[1.02, 1.877, 9.901], [8.316, 8.392, 5.444], [3.83, 4.885, 12.425], [1.164, 0.214, 11.955], [1.051, 1.82, 11.528], [8.581, 4.576, 12.348], [6.318, 6.711, 5.265], [3.246, 5.45, 16.042], [1.421, 1.264, 5.519], [5.922, 4.342, 10.92], [6.534, 1.057, 5.944], [5.37, 5.598, 5.957], [6.36, 0.026, 10.842], [3.931, 5.123, 9.678], [9.086, 7.634, 10.795], [10.119, 2.406, 12.056], [9.181, 1.003, 5.585], [1.27, 0.757, 8.816], [5.29, 1.971, 9.685], [7.549, 2.414, 11.258], [0.269, 9.429, 5.72], [5.67, 9.144, 5.752], [8.284, 7.222, 12.151], [3.457, 7.537, 9.043], [2.613, 5.385, 7.56], [6.315, 5.909, 13.186], [7.86, 4.992, 8.121], [8.038, 2.604, 7.302], [4.62, 5.298, 11.115], [3.978, 0.631, 5.72], [2.709, 4.539, 6.176], [9.31, 6.295, 9.936], [3.753, 8.213, 10.476], [3.137, 3.019, 6.473], [5.168, 0.045, 8.017], [8.206, 8.943, 8.344], [1.26, 9.797, 9.531], [0.126, 0.5, 6.103], [1.202, 4.577, 5.584], [2.591, 0.856, 7.889], [9.765, 1.033, 14.751], [9.595, 8.329, 7.765], [6.825, 8.054, 6.026], [4.803, 7.031, 11.249], [2.78, 1.459, 6.388], [4.163, 9.752, 10.22], [8.992, 4.563, 5.782], [7.975, 5.904, 13.027], [10.44, 6.802, 5.791], [2.309, 2.707, 11.898], [10.389, 5.257, 6.264], [1.182, 9.336, 11.082], [3.793, 6.082, 8.401], [10.412, 8.379, 11.312], [9.375, 3.71, 9.951], [5.971, 2.704, 10.992], [3.939, 5.173, 5.288], [8.042, 10.459, 7.778], [7.034, 8.044, 7.655], [0.086, 0.824, 7.715], [4.993, 6.322, 7.357], [9.786, 8.22, 6.15], [7.77, 4.099, 6.772], [8.222, 8.71, 9.931], [9.235, 4.966, 8.991], [5.305, 0.315, 9.634], [6.305, 4.276, 6.113], [5.329, 0.082, 6.394], [8.905, 3.27, 11.435], [7.97, 1.132, 6.667], [10.423, 5.112, 7.899], [2.456, 8.364, 11.427], [4.46, 3.31, 18.926], [6.434, 1.287, 16.268], [5.748, 6.827, 22.623], [2.146, 1.088, 18.331], [4.161, 1.595, 16.827], [6.962, 3.096, 18.572], [1.987, -0.008, 15.714], [4.806, 8.863, 16.873], [8.51, 1.576, 20.861], [1.79, 8.572, 22.249], [4.377, -0.176, 21.15], [1.773, 3.369, 19.134], [9.624, 3.326, 21.15], [5.68, 4.934, 18.526], [5.788, 5.07, 20.667], [9.727, 3.495, 19.026], [4.871, 6.757, 18.987], [10.161, 6.753, 19.07], [8.19, 6.822, 22.676], [2.938, -0.177, 22.674], [3.261, 5.074, 20.862], [8.797, 1.406, 17.098], [0.497, 6.825, 22.621], [9.695, 5.185, 17.025], [5.748, 3.323, 22.625], [0.54, 8.572, 20.664], [2.938, 3.323, 22.677], [1.79, 5.073, 22.249], [8.189, -0.177, 22.674], [7.042, 8.572, 22.251], [7.953, 3.255, 15.348], [1.79, 1.571, 22.25], [5.109, 2.138, 12.254], [0.538, 5.074, 20.663], [9.703, 10.257, 18.996], [5.866, 0.118, 12.853], [7.478, 7.476, 18.178], [3.261, 1.575, 20.861], [8.512, 8.573, 20.86], [8.51, 5.074, 20.859], [3.533, 3.17, 13.405], [4.672, 4.804, 16.702], [9.677, 8.248, 16.68], [4.531, -0.156, 18.99], [8.189, 3.325, 22.677], [5.788, 1.565, 20.668], [3.136, 10.061, 17.409], [0.538, 1.564, 20.665], [2.771, 2.976, 17.465], [5.257, 3.189, 14.707], [7.041, 1.572, 22.252], [5.94, 8.566, 18.562], [0.092, 8.573, 18.397], [0.545, 4.985, 18.552], [8.581, 3.455, 17.387], [8.371, 6.786, 16.519], [4.375, 3.325, 21.154], [6.361, 4.791, 15.187], [2.938, 6.823, 22.675], [5.789, 8.571, 20.667], [7.383, 0.625, 13.918], [9.627, -0.176, 21.148], [7.041, 5.073, 22.252], [3.261, 8.573, 20.86], [0.498, 3.325, 22.619], [4.376, 6.825, 21.151], [5.748, -0.176, 22.623], [0.497, -0.176, 22.621], [6.29, 6.888, 15.746], [5.794, 1.458, 18.297], [3.612, 6.895, 15.526], [9.626, 6.824, 21.148], [1.439, 1.88, 19.421], [7.19, 5.006, 17.101], [0.802, 1.425, 15.392], [0.928, 2.694, 16.568], [5.554, 8.718, 13.137], [4.936, 7.617, 15.902], [5.604, 7.309, 12.699], [2.238, 5.174, 17.333], [2.931, 0.583, 14.584], [4.419, 0.695, 14.318], [8.048, 1.426, 15.339], [1.979, 8.659, 18.016], [8.535, 0.316, 18.181], [2.824, 4.28, 15.02], [7.083, -0.12, 18.51], [8.373, 5.883, 14.595], [5.137, 1.697, 15.453], [2.074, 1.816, 14.206]]}, "run_times": ["melt and quench of 2 cells with the learned potential PET-MAD, 64 runs (162 atoms): 2,275 to 5,627 s each on 4 vCPUs (AMD EPYC, Intel Xeon).", "r²SCAN relaxation, 128 runs (162 atoms): 109 to 960 s each on 16 vCPUs (AMD EPYC, Intel Xeon).", "HSE06 single point, 4 runs (162 atoms): 334 to 816 s each on 16 vCPUs (AMD EPYC, Intel Xeon)."]}